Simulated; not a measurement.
{"series": "Core levels after adsorption of the hydrides of Si, P, S and Cl on bare NiSi(010), in the setting Pnma, whose b is the shortest axis", "what_changes": "the element", "about": "These values are gathered from the members' own records, and the series may have further members that aren't given here. A pair of members is compared in the methods that have both. The methods disagree on it if two put it in opposite orders, each by more than any stated margin, and it's otherwise too close to tell if one is within that margin. Signs are counted likewise. A percentage is null where the mean size is within the margin. Agreement between methods doesn't show that they're right.", "quantities": [{"quantity": "shift of the named atom's line from the free molecule's, in eV", "methods_and_checks": ["Plane-wave PAW DFT in VASP 6.6.1, as the difference of total energies with and without a core hole, corrected on a surface for the hole's periodic images. Each functional takes the same structure, which r²SCAN+rVV10 in our DFT code relaxed, mostly from a learned potential's proposal. Each element's binding energies are tied to one measured line, so the functionals' agreement on their size shows little, and it's their changes between members that test them. The runs have a frozen core, and on our test molecules r²SCAN's 2p shifts of Al, Si, P and S were on average 6 to 7% larger than all-electron PySCF's, by up to 0.6 eV, and some metals' were off by as large a share or more. A small shift whose initial- and final-state parts nearly cancel can be off by a larger one. A member with unlike atoms of an element gives the sort that its note names. Unless the quantity names an element, that atom can be of another element from one member to the next, as the one that binds comes first. Outside metals each face has its own zero, its vacuum level, so a change of binding energy between faces includes that of their potentials, and spectra wouldn't show it as it stands. Members can differ in their site and coverage, and their own records have the known errors."], "members": [{"member": "SiH4", "note": "2p3/2 of Si in SiH4, bonded to 4 H, and to 2 Ni of the surface; counted from free SiH4's Si bonded to 4 H; its sort is unchecked against measurements", "r²SCAN": -2.22, "RPBE": -2.37, "PBEsol": -2.18}, {"member": "PH3", "note": "2p3/2 of P in PH3, bonded to 3 H, and to Ni of the surface; counted from free PH3's P bonded to 3 H; its sort is unchecked against measurements", "r²SCAN": -1.46, "RPBE": -1.67, "PBEsol": -1.52}, {"member": "H2S", "note": "2p3/2 of S in H2S, bonded to 2 H, and to 2 Ni of the surface; counted from free H2S's S bonded to 2 H; its sort is unchecked against measurements", "r²SCAN": -1.1, "RPBE": -1.35, "PBEsol": -1.15}], "agreement": {"margin": 0.1, "all methods": {"on_each_member's_sign": {"agree": 3, "disagree": 0}, "on_each_pair's_order": {"agree": 3, "disagree": 0}}, "RPBE against r²SCAN": {"on_each_member's_sign": {"agree": 3, "disagree": 0}, "on_each_pair's_order": {"agree": 3, "disagree": 0}, "mean_difference": -0.203, "mean_absolute_difference_as_percent_of_the_mean_size": 12.8, "mean_absolute_difference_in_changes_between_members_as_percent_of_their_mean_size": 8.9}, "PBEsol against r²SCAN": {"on_each_member's_sign": {"agree": 3, "disagree": 0}, "on_each_pair's_order": {"agree": 3, "disagree": 0}, "mean_difference": -0.0233, "mean_absolute_difference_as_percent_of_the_mean_size": 3.1, "mean_absolute_difference_in_changes_between_members_as_percent_of_their_mean_size": 8.9}}}, {"quantity": "shift from the substrate's own line, of a surface atom that the species has changed, in eV", "methods_and_checks": ["Plane-wave PAW DFT in VASP 6.6.1, as the difference of total energies with and without a core hole, corrected on a surface for the hole's periodic images. Each functional takes the same structure, which r²SCAN+rVV10 in our DFT code relaxed, mostly from a learned potential's proposal. Each element's binding energies are tied to one measured line, so the functionals' agreement on their size shows little, and it's their changes between members that test them. The runs have a frozen core, and on our test molecules r²SCAN's 2p shifts of Al, Si, P and S were on average 6 to 7% larger than all-electron PySCF's, by up to 0.6 eV, and some metals' were off by as large a share or more. A small shift whose initial- and final-state parts nearly cancel can be off by a larger one. A member with unlike atoms of an element gives the sort that its note names. Unless the quantity names an element, that atom can be of another element from one member to the next, as the one that binds comes first. Outside metals each face has its own zero, its vacuum level, so a change of binding energy between faces includes that of their potentials, and spectra wouldn't show it as it stands. Members can differ in their site and coverage, and their own records have the known errors."], "members": [{"member": "SiH4", "note": "2p3/2 of surface Ni bonded to H and 5 Si, and to Si of the species; its sort is unchecked against measurements", "r²SCAN": -0.51, "RPBE": -0.48, "PBEsol": -0.46}, {"member": "PH3", "note": "2p3/2 of surface Ni bonded to 4 Si, and to P of the species; its sort is unchecked against measurements", "r²SCAN": -0.39, "RPBE": -0.38, "PBEsol": -0.38}, {"member": "H2S", "note": "2p3/2 of surface Ni bonded to 4 Si, and to S of the species; its sort is unchecked against measurements", "r²SCAN": -0.78, "RPBE": -0.74, "PBEsol": -0.73}], "agreement": {"margin": 0.1, "all methods": {"on_each_member's_sign": {"agree": 3, "disagree": 0}, "on_each_pair's_order": {"agree": 2, "disagree": 0, "too_close_to_tell": 1}}, "RPBE against r²SCAN": {"on_each_member's_sign": {"agree": 3, "disagree": 0}, "on_each_pair's_order": {"agree": 2, "disagree": 0, "too_close_to_tell": 1}, "mean_difference": 0.0267, "mean_absolute_difference_as_percent_of_the_mean_size": 4.8, "mean_absolute_difference_in_changes_between_members_as_percent_of_their_mean_size": 7.7}, "PBEsol against r²SCAN": {"on_each_member's_sign": {"agree": 3, "disagree": 0}, "on_each_pair's_order": {"agree": 2, "disagree": 0, "too_close_to_tell": 1}, "mean_difference": 0.0367, "mean_absolute_difference_as_percent_of_the_mean_size": 6.5, "mean_absolute_difference_in_changes_between_members_as_percent_of_their_mean_size": 10.3}}}]}